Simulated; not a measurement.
{"kind": "a ferroelectric domain wall's energy and its barrier to moving", "material": "Hf₀.₅Zr₀.₅O₂ (ordered, in planes that alternate along b)", "phase": "the polar orthorhombic phase (Pca2₁), with its long axis a, its polar and spacer layers of oxygen stacked along b, and its polar axis c. Its non-polar parent is taken as the cubic fluorite", "condition": "on its own relaxed lattice", "wall": "180° wall on (100), with the tetragonal pattern reversed and the polar layers in register", "domains": "B is A under the operation (a,b,−c) about a cation's site of the cubic fluorite. The tetragonal pattern is the oxygen columns' alternating shift along a.", "route": "As the wall moves, the threefold oxygens pass through the cations' plane, into the next tetrahedron along c.", "method": "Plane-wave PAW DFT at 0 K, with no applied field and no zero-point energy, in our DFT code, whose builds are named with the runs below. The main method is r²SCAN+rVV10, on whose forces the structures were relaxed. The periodic cell has 120 sites and two walls, and is 53 Å long. Its first two vectors are the single domain's, and its third was free. The two domains were joined at a plane and relaxed, from 1 start. The learned potential PET-MAD then relaxed 15 shaken or shifted copies of one wall, and DFT tried 2 of the other forms that it found. The step is a climbing elastic band of 7 images, on which one wall moves by 5.25 Å to its next like place, everywhere at once. PET-MAD relaxed 4 starting paths, and DFT 1 of them, with steps that the potential proposed. For those starts and steps, a rough term for long-range electric fields was added to the potential. All that was done again in r²SCAN and PBEsol, each from its own relaxed crystal. The values in LDA and HSE06 are single points on the main method's structures, stretched to each one's own lattice, which tend to agree better than separate relaxations would. Our DFT code's energies are on a 4×4×1 k-mesh through Γ, where the relaxations had it shifted, at a cutoff of 540 eV (510 in HSE06). Its search for lower electronic states was on for each of those points, which were closed shells, without spin. A real wall moves far more easily, by small nuclei and with the help of heat.", "numerical_checks": "In a few early wurtzites and PbTiO₃, VASP's wall energies and barriers on the same structures lay within 3% of these. In 19 walls a search three times as wide changed no energy by over 0.1%, and lowered no barrier by over 3.4 mJ/m² (7%). In short cells of 17 wurtzites and PbTiO₃ the RPA's wall energies lay 3 to 14% over r²SCAN's, and its barriers within 9%. In AgI, CuI and CuBr its energies were 25 to 290% higher, and its barriers up to 41%. In nine fluorites its energies lay within 3%, but for the Pbca wall's, which were about 10 mJ/m² (35 to 71%) lower, and its barriers were up to 54% higher. In longer cells GaN's values moved by under 1%, and the energy and barrier of PbTiO₃'s 90° wall by 1.5 and 11%.", "series": ["Domain walls in Hf₀.₅Zr₀.₅O₂ (ordered, in planes that alternate along b), on its own relaxed lattice, changing the wall", "The 180° wall on (100), with the tetragonal pattern reversed and the polar layers in register, moving so that the threefold oxygens pass through the cations' plane, into the next tetrahedron along c, in crystals of the fluorite family on their own lattices, changing the crystal"], "lab_check": "No measured wall energy, barrier or binding energy was found for HfO₂ or ZrO₂, so these values are unchecked. Of the first twelve 180° walls calculated in Hf₀.₅Zr₀.₅O₂, the main method's lowest is the one that is locally Pbca, which is the one that has been imaged (PMC8814215). That is a weak test, since earlier calculations agree. A preprint's line scans find more La at two of HfO₂'s walls than in the domains (arXiv:2603.15041), and our mark, set beforehand, was that La paired with a vacancy binds by over 0.05 eV at more than half of the walls. It does so at four of the six that were calculated, one of them by only 0.07 eV, and the other two give no binding, since the vacancy hops. That too is weak, as it tests only a sign, and our rule for telling a hop was settled after those runs.", "wall_energy_mJ_per_m2": {"r²SCAN+rVV10": 235.6, "r²SCAN": 258.2, "PBEsol": 236.3, "LDA": 234.1, "HSE06": 288.3}, "barrier_to_one_step_mJ_per_m2": {"r²SCAN+rVV10": 55.6, "r²SCAN": 54.5, "PBEsol": 51.7, "LDA": 60.5, "HSE06": 49.5}, "agreement": "The methods agree on the sign of the wall's energy, and span 19% of the largest value. The methods agree on the sign of the barrier, and span 18% of the largest value.", "frame": "The wall lies in the xy plane, with the domain A above it and B below, and a step moves it upwards, so that B grows. From the non-polar parent, A's cations are shifted against its anions towards +x, and B's towards −x, and at a 90° wall both towards +z as well. A row is a line of atoms along x.", "in_r²SCAN+rVV10": {"single_domain": {"lattice_Å": {"a": 5.251, "b": 5.039, "c": 5.063}, "change_of_polarisation_as_the_wall_passes_by_Berry_phases_µC_per_cm2": 134.1}, "expansion_across_the_wall_pm": -6, "offset_of_A's_cation_lattice_from_B's_along_x_and_y_pm": [-19, 0], "rows_across_the_wall": {"columns": "element, height above the wall (Å), shift along x (Å) from the middle of its four cations in the cubic parent", "rows": ["O -7.9 0.565", "O -7.9 -0.003", "O -5.2 0.606", "O -5.2 0.005", "O -2.6 0.640", "O -2.6 -0.020", "O 0.0 -1.266", "O 0.0 0.000", "O 2.6 -0.640", "O 2.6 0.020", "O 5.3 -0.606", "O 5.3 -0.005", "O 7.9 -0.564", "O 7.9 0.002"]}, "bonds_and_charges": {"about": "An ion's neighbours are the counter-ions within 1.27 times the mean of its three shortest bonds.", "in_a_domain": {"Zr": {"ions_by_number_of_neighbours": {"7": 2}, "shortest_mean_longest_bond_Å": [2.034, 2.159, 2.256], "least_and_most_Bader_charge": [2.69, 2.69]}, "Hf": {"ions_by_number_of_neighbours": {"7": 2}, "shortest_mean_longest_bond_Å": [2.03, 2.144, 2.227], "least_and_most_Bader_charge": [2.73, 2.73]}, "O": {"least_and_most_Bader_charge": [-1.36, -1.35]}}, "within_2.9_Å_of_the_wall": {"O": {"least_and_most_Bader_charge": [-1.37, -1.34]}, "Zr": {"ions_by_number_of_neighbours": {"7": 2}, "shortest_mean_longest_bond_Å": [2.028, 2.181, 2.364], "least_and_most_Bader_charge": [2.68, 2.68]}, "Hf": {"ions_by_number_of_neighbours": {"7": 2}, "shortest_mean_longest_bond_Å": [2.021, 2.147, 2.208], "least_and_most_Bader_charge": [2.72, 2.72]}}, "the_same_at_the_top_of_the_step": {"O": {"least_and_most_Bader_charge": [-1.36, -1.33]}, "Hf": {"ions_by_number_of_neighbours": {"6": 1, "7": 1}, "shortest_mean_longest_bond_Å": [2.024, 2.14, 2.25], "least_and_most_Bader_charge": [2.72, 2.73]}, "Zr": {"ions_by_number_of_neighbours": {"7": 2}, "shortest_mean_longest_bond_Å": [1.997, 2.166, 2.334], "least_and_most_Bader_charge": [2.68, 2.69]}}}, "step": {"wall's_area_in_the_cell_Å2": 25.5, "images'_energies_meV": [0, 38, 50, 89, 44, 88, 47, 36, 0], "share_of_the_step's_dipole_by_formal_charges": [0.0, 0.12, 0.23, 0.36, 0.49, 0.64, 0.77, 0.88, 1.0], "furthest_move": "O, by 1.03 Å", "field_that_would_tilt_every_image_below_the_start_to_first_order_MV_per_cm": 2.9}}, "in_r²SCAN": {"lattice_Å": {"a": 5.265, "b": 5.051, "c": 5.078}, "change_of_polarisation_as_the_wall_passes_by_Berry_phases_µC_per_cm2": 136.9}, "in_PBEsol": {"lattice_Å": {"a": 5.242, "b": 5.034, "c": 5.056}, "change_of_polarisation_as_the_wall_passes_by_Berry_phases_µC_per_cm2": 133.8}, "band_edges": {"about": "On the k-mesh, with the potentials lined up in the middles of the domains.", "r²SCAN+rVV10": {"gap_of_a_single_domain_eV": 4.585, "gap_of_the_cell_with_walls_eV": 4.403, "shifts_of_its_valence_and_conduction_edges_eV": [0.14, -0.04]}, "HSE06": {"gap_of_a_single_domain_eV": 5.721, "gap_of_the_cell_with_walls_eV": 5.526, "shifts_of_its_valence_and_conduction_edges_eV": [0.14, -0.06]}}, "structure_in_r²SCAN+rVV10": {"about": "The atoms within 5.5 Å of the plane where the domains were joined, in Å.", "cell": [[5.063, 0.0, 0.0], [0.0, 5.039, 0.0], [0.0, 0.0, 52.395]], "atoms": ["Hf 0.101 -0.098 -5.060", "Zr 2.619 2.606 -5.396", "O 1.342 3.563 -3.872", "O 3.873 3.614 -3.996", "O -0.490 0.845 -3.226", "O 1.962 0.865 -4.559", "Zr 0.111 2.624 -2.459", "Hf 2.618 -0.081 -2.785", "O 1.261 4.209 -1.315", "O 3.792 3.892 -1.315", "O 0.244 1.772 -0.576", "O 2.278 1.772 -2.054", "Hf -0.096 -0.081 0.155", "Zr 2.412 2.624 -0.172", "O 1.180 3.563 1.242", "O 3.712 3.614 1.366", "O 0.560 0.866 1.929", "O 3.012 0.846 0.597", "Zr -0.097 2.607 2.765", "Hf 2.421 -0.097 2.429", "O 1.160 3.999 3.840", "O 3.690 3.992 3.993", "O 0.564 1.629 4.544", "O 3.084 1.634 3.253", "Hf -0.100 -0.094 5.392", "Zr 2.433 2.602 5.056"]}, "run_times": ["r²SCAN+rVV10 relaxation of the unit cell in our DFT code, with starts or steps proposed by the learned potential PET-MAD, and its Berry phases (12 atoms): 61 s on 8 vCPUs (AMD EPYC).", "r²SCAN+rVV10 relaxations and elastic bands of a clean wall in our DFT code, with starts or steps proposed by the learned potential PET-MAD and a rough term for long-range fields (120 atoms): 2,007 s on 16 vCPUs (AMD EPYC).", "r²SCAN+rVV10 single points in our DFT code, with a search for lower electronic states (120 atoms): 875 s on 16 vCPUs (AMD EPYC).", "LDA relaxation of the unit cell in our DFT code, with starts or steps proposed by the learned potential PET-MAD, and its Berry phases (12 atoms): 61 s on 8 vCPUs (AMD EPYC).", "LDA single points in our DFT code, with a search for lower electronic states (120 atoms): 203 s on 16 vCPUs (Intel Xeon).", "HSE06 relaxation of the unit cell in our DFT code, with starts or steps proposed by the learned potential PET-MAD (12 atoms): 113 s on 8 vCPUs (AMD EPYC 9755).", "HSE06 single points in our DFT code, with a search for lower electronic states (120 atoms): 3,679 s on 32 vCPUs (Intel Xeon).", "r²SCAN relaxation of the unit cell in our DFT code, with starts or steps proposed by the learned potential PET-MAD, and its Berry phases (12 atoms): 75 s on 8 vCPUs (AMD EPYC).", "r²SCAN relaxations and elastic bands of a clean wall in our DFT code, with starts or steps proposed by the learned potential PET-MAD and a rough term for long-range fields (120 atoms): 2,311 s on 16 vCPUs (AMD EPYC).", "r²SCAN single points in our DFT code, with a search for lower electronic states (120 atoms): 1,075 s on 16 vCPUs (Intel Xeon).", "PBEsol relaxation of the unit cell in our DFT code, with starts or steps proposed by the learned potential PET-MAD, and its Berry phases (12 atoms): 74 s on 8 vCPUs (AMD EPYC).", "PBEsol relaxations and elastic bands of a clean wall in our DFT code, with starts or steps proposed by the learned potential PET-MAD and a rough term for long-range fields (120 atoms): 2,086 s on 16 vCPUs (AMD EPYC).", "PBEsol single points in our DFT code, with a search for lower electronic states (120 atoms): 199 s on 16 vCPUs (AMD EPYC)."]}